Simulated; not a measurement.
{"series": "Fluorite oxides with 1 La on cation sites, 1 Sc on cation sites and 1 anion vacancy, in a cell of 32 formula units, stress-free", "what_changes": "the host", "about": "These values are gathered from the members' own records, and the series may have further members that aren't given here. A pair of members is compared in the methods that have both. The methods disagree on it if two put it in opposite orders, each by more than any stated margin, and it's otherwise too close to tell if one is within that margin. Signs are counted likewise. A percentage is null where the mean size is within the margin. Agreement between methods doesn't show that they're right.", "quantities": [{"quantity": "the monoclinic (P2₁/c) phase's energy over the polar phase's, in meV per formula unit", "methods_and_checks": ["DFT, from structures that the learned potential PET-MAD proposed. Each semilocal functional has its own relaxations, and any other method is a single point on those of r²SCAN+rVV10. The nearest checks against measurements follow, for r²SCAN+rVV10. The tetragonal phase's energy over the monoclinic's at 0 K, against the heats of that change in hot HfO2 and ZrO2: 28% too high on 2 values (mark 30%); the change is 98% off. This missed our marks. Whether the dopants with which one lab found a high remanent polarisation (Y, La, Sr, Ba, Nd, Sm and Er) favour polar over monoclinic HfO2, at 6.25%, more than those with a low one (Al, Ga, In, Mg, Co and Ni): 42 of 42 pairs go the right way. This met our marks. The order within either group wasn't tested. Which way HfO2's phases move with more Y, Sr, Ba, Mg or Ce, against experiment: 5 of 6 go the right way. This met our marks. The wrong one is Mg's."], "members": [{"member": "Hf0.5Zr0.5O2", "r²SCAN+rVV10": -24.9, "r²SCAN": -41.4, "PBEsol": -41.4, "LDA": -28.6, "HSE06": -51.9}, {"member": "HfO2", "r²SCAN+rVV10": -29.3, "r²SCAN": -46.4, "PBEsol": -45.3, "LDA": -33.4, "HSE06": -55.1}, {"member": "ZrO2", "r²SCAN+rVV10": -21.1, "r²SCAN": -37.0, "PBEsol": -38.4, "LDA": -24.9, "HSE06": -48.9}], "agreement": {"margin": 2.0, "all methods": {"on_each_member's_sign": {"agree": 3, "disagree": 0}, "on_each_pair's_order": {"agree": 3, "disagree": 0}}, "r²SCAN against r²SCAN+rVV10": {"on_each_member's_sign": {"agree": 3, "disagree": 0}, "on_each_pair's_order": {"agree": 3, "disagree": 0}, "mean_difference": -16.5, "mean_absolute_difference_as_percent_of_the_mean_size": 65.7, "mean_absolute_difference_in_changes_between_members_as_percent_of_their_mean_size": 14.6}, "PBEsol against r²SCAN+rVV10": {"on_each_member's_sign": {"agree": 3, "disagree": 0}, "on_each_pair's_order": {"agree": 3, "disagree": 0}, "mean_difference": -16.6, "mean_absolute_difference_as_percent_of_the_mean_size": 66.1, "mean_absolute_difference_in_changes_between_members_as_percent_of_their_mean_size": 15.9}, "LDA against r²SCAN+rVV10": {"on_each_member's_sign": {"agree": 3, "disagree": 0}, "on_each_pair's_order": {"agree": 3, "disagree": 0}, "mean_difference": -3.87, "mean_absolute_difference_as_percent_of_the_mean_size": 15.4, "mean_absolute_difference_in_changes_between_members_as_percent_of_their_mean_size": 4.9}, "HSE06 against r²SCAN+rVV10": {"on_each_member's_sign": {"agree": 3, "disagree": 0}, "on_each_pair's_order": {"agree": 3, "disagree": 0}, "mean_difference": -26.9, "mean_absolute_difference_as_percent_of_the_mean_size": 107.0, "mean_absolute_difference_in_changes_between_members_as_percent_of_their_mean_size": 24.4}}}, {"quantity": "the tetragonal (P4₂/nmc) phase's energy over the polar phase's, in meV per formula unit", "methods_and_checks": ["DFT, from structures that the learned potential PET-MAD proposed. Each semilocal functional has its own relaxations, and any other method is a single point on those of r²SCAN+rVV10. The nearest checks against measurements follow, for r²SCAN+rVV10. The tetragonal phase's energy over the monoclinic's at 0 K, against the heats of that change in hot HfO2 and ZrO2: 28% too high on 2 values (mark 30%); the change is 98% off. This missed our marks. Whether the dopants with which one lab found a high remanent polarisation (Y, La, Sr, Ba, Nd, Sm and Er) favour polar over monoclinic HfO2, at 6.25%, more than those with a low one (Al, Ga, In, Mg, Co and Ni): 42 of 42 pairs go the right way. This met our marks. The order within either group wasn't tested. Which way HfO2's phases move with more Y, Sr, Ba, Mg or Ce, against experiment: 5 of 6 go the right way. This met our marks. The wrong one is Mg's."], "members": [{"member": "Hf0.5Zr0.5O2", "note": "Its own record lists a doubt. The cell that is listed as tetragonal is so only on average. It has distorted with the cell's own period, and only 57% of the Hf and Zr that could have eight bonds keep them. An undistorted tetragonal phase would lie higher.", "r²SCAN+rVV10": 26.0, "r²SCAN": 26.0, "PBEsol": 20.8, "LDA": 14.1, "HSE06": 21.4}, {"member": "HfO2", "note": "Its own record lists a doubt. The cell that is listed as tetragonal is so only on average. It has distorted with the cell's own period, and only 34% of the Hf and Zr that could have eight bonds keep them. An undistorted tetragonal phase would lie higher.", "r²SCAN+rVV10": 33.0, "r²SCAN": 33.4, "PBEsol": 29.0, "LDA": 24.5, "HSE06": 28.1}, {"member": "ZrO2", "r²SCAN+rVV10": 7.3, "r²SCAN": 9.9, "PBEsol": 4.8, "LDA": -11.1, "HSE06": 9.2}], "agreement": {"margin": 2.0, "all methods": {"on_each_member's_sign": {"agree": 2, "disagree": 1}, "on_each_pair's_order": {"agree": 3, "disagree": 0}}, "r²SCAN against r²SCAN+rVV10": {"on_each_member's_sign": {"agree": 3, "disagree": 0}, "on_each_pair's_order": {"agree": 3, "disagree": 0}, "mean_difference": 1.0, "mean_absolute_difference_as_percent_of_the_mean_size": 4.5, "mean_absolute_difference_in_changes_between_members_as_percent_of_their_mean_size": 10.1}, "PBEsol against r²SCAN+rVV10": {"on_each_member's_sign": {"agree": 3, "disagree": 0}, "on_each_pair's_order": {"agree": 3, "disagree": 0}, "mean_difference": -3.9, "mean_absolute_difference_as_percent_of_the_mean_size": 17.6, "mean_absolute_difference_in_changes_between_members_as_percent_of_their_mean_size": 10.5}, "LDA against r²SCAN+rVV10": {"on_each_member's_sign": {"agree": 2, "disagree": 1}, "on_each_pair's_order": {"agree": 3, "disagree": 0}, "mean_difference": -12.9, "mean_absolute_difference_as_percent_of_the_mean_size": 58.5, "mean_absolute_difference_in_changes_between_members_as_percent_of_their_mean_size": 38.5}, "HSE06 against r²SCAN+rVV10": {"on_each_member's_sign": {"agree": 3, "disagree": 0}, "on_each_pair's_order": {"agree": 3, "disagree": 0}, "mean_difference": -2.53, "mean_absolute_difference_as_percent_of_the_mean_size": 17.2, "mean_absolute_difference_in_changes_between_members_as_percent_of_their_mean_size": 26.5}}}, {"quantity": "the polar phase's gap, in eV", "methods_and_checks": ["DFT, from structures that the learned potential PET-MAD proposed. Each semilocal functional has its own relaxations, and any other method is a single point on those of r²SCAN+rVV10. The gap counts a defect's level. The nearest checks against measurements follow. The HSE06 gap, against a film of Hf0.5Zr0.5O2: 6% too high on 1 value (mark 10%). This met our marks."], "members": [{"member": "Hf0.5Zr0.5O2", "r²SCAN+rVV10": 3.87, "r²SCAN": 3.91, "PBEsol": 3.41, "LDA": 3.39, "HSE06": 4.93}, {"member": "HfO2", "r²SCAN+rVV10": 3.96, "r²SCAN": 4.0, "PBEsol": 3.48, "LDA": 3.46, "HSE06": 5.03}, {"member": "ZrO2", "r²SCAN+rVV10": 3.8, "r²SCAN": 3.83, "PBEsol": 3.35, "LDA": 3.33, "HSE06": 4.85}], "agreement": {"margin": 0.03, "all methods": {"on_each_member's_sign": {"agree": 3, "disagree": 0}, "on_each_pair's_order": {"agree": 3, "disagree": 0}}, "r²SCAN against r²SCAN+rVV10": {"on_each_member's_sign": {"agree": 3, "disagree": 0}, "on_each_pair's_order": {"agree": 3, "disagree": 0}, "mean_difference": 0.0367, "mean_absolute_difference_as_percent_of_the_mean_size": 0.9, "mean_absolute_difference_in_changes_between_members_as_percent_of_their_mean_size": 6.2}, "PBEsol against r²SCAN+rVV10": {"on_each_member's_sign": {"agree": 3, "disagree": 0}, "on_each_pair's_order": {"agree": 3, "disagree": 0}, "mean_difference": -0.463, "mean_absolute_difference_as_percent_of_the_mean_size": 12.0, "mean_absolute_difference_in_changes_between_members_as_percent_of_their_mean_size": 18.8}, "LDA against r²SCAN+rVV10": {"on_each_member's_sign": {"agree": 3, "disagree": 0}, "on_each_pair's_order": {"agree": 3, "disagree": 0}, "mean_difference": -0.483, "mean_absolute_difference_as_percent_of_the_mean_size": 12.5, "mean_absolute_difference_in_changes_between_members_as_percent_of_their_mean_size": 18.8}, "HSE06 against r²SCAN+rVV10": {"on_each_member's_sign": {"agree": 3, "disagree": 0}, "on_each_pair's_order": {"agree": 3, "disagree": 0}, "mean_difference": 1.06, "mean_absolute_difference_as_percent_of_the_mean_size": 27.3, "mean_absolute_difference_in_changes_between_members_as_percent_of_their_mean_size": 12.5}}}, {"quantity": "the barrier to uniform reversal by the tetragonal structure, in meV per formula unit", "methods_and_checks": ["DFT, from structures that the learned potential PET-MAD proposed. Each semilocal functional has its own relaxations, and any other method is a single point on those of r²SCAN+rVV10. A barrier is its top over the starting state, so it leaves out the larger climb from any lower structure on the way. Barriers have no measured values. The nearest checks against measurements follow, for r²SCAN+rVV10. The steepest slope of a uniform reversal's energy against its polarisation, on the route where it's least, against the coercive fields along c of (111) HfO2 films with Ce, Y or Zr: 7.7 times as large on 5 values (mark 50%). This missed our marks. Films switch by nuclei and moving walls."], "members": [{"member": "Hf0.5Zr0.5O2", "r²SCAN+rVV10": 55.8, "r²SCAN": 53.0, "PBEsol": 51.6, "LDA": 51.6, "HSE06": 50.5}, {"member": "HfO2", "r²SCAN+rVV10": 67.5, "r²SCAN": 63.8, "PBEsol": 61.5, "LDA": 63.4, "HSE06": 58.7}, {"member": "ZrO2", "r²SCAN+rVV10": 36.0, "r²SCAN": 33.8, "PBEsol": 33.2, "LDA": 31.5, "HSE06": 32.0}], "agreement": {"margin": 2.0, "all methods": {"on_each_member's_sign": {"agree": 3, "disagree": 0}, "on_each_pair's_order": {"agree": 3, "disagree": 0}}, "r²SCAN against r²SCAN+rVV10": {"on_each_member's_sign": {"agree": 3, "disagree": 0}, "on_each_pair's_order": {"agree": 3, "disagree": 0}, "mean_difference": -2.9, "mean_absolute_difference_as_percent_of_the_mean_size": 5.5, "mean_absolute_difference_in_changes_between_members_as_percent_of_their_mean_size": 4.8}, "PBEsol against r²SCAN+rVV10": {"on_each_member's_sign": {"agree": 3, "disagree": 0}, "on_each_pair's_order": {"agree": 3, "disagree": 0}, "mean_difference": -4.33, "mean_absolute_difference_as_percent_of_the_mean_size": 8.2, "mean_absolute_difference_in_changes_between_members_as_percent_of_their_mean_size": 10.2}, "LDA against r²SCAN+rVV10": {"on_each_member's_sign": {"agree": 3, "disagree": 0}, "on_each_pair's_order": {"agree": 3, "disagree": 0}, "mean_difference": -4.27, "mean_absolute_difference_as_percent_of_the_mean_size": 8.0, "mean_absolute_difference_in_changes_between_members_as_percent_of_their_mean_size": 1.3}, "HSE06 against r²SCAN+rVV10": {"on_each_member's_sign": {"agree": 3, "disagree": 0}, "on_each_pair's_order": {"agree": 3, "disagree": 0}, "mean_difference": -6.03, "mean_absolute_difference_as_percent_of_the_mean_size": 11.4, "mean_absolute_difference_in_changes_between_members_as_percent_of_their_mean_size": 15.2}}}, {"quantity": "the barrier to uniform reversal across the cation planes, in meV per formula unit", "methods_and_checks": ["DFT, from structures that the learned potential PET-MAD proposed. Each semilocal functional has its own relaxations, and any other method is a single point on those of r²SCAN+rVV10. A barrier is its top over the starting state, so it leaves out the larger climb from any lower structure on the way. Barriers have no measured values. The nearest checks against measurements follow, for r²SCAN+rVV10. The steepest slope of a uniform reversal's energy against its polarisation, on the route where it's least, against the coercive fields along c of (111) HfO2 films with Ce, Y or Zr: 7.7 times as large on 5 values (mark 50%). This missed our marks. Films switch by nuclei and moving walls."], "members": [{"member": "Hf0.5Zr0.5O2", "r²SCAN+rVV10": 142.5, "r²SCAN": 153.8, "PBEsol": 144.6, "LDA": 142.1, "HSE06": 170.6}, {"member": "HfO2", "r²SCAN+rVV10": 156.4, "r²SCAN": 167.6, "PBEsol": 157.6, "LDA": 155.0, "HSE06": 183.9}, {"member": "ZrO2", "r²SCAN+rVV10": 124.5, "r²SCAN": 135.4, "PBEsol": 128.5, "LDA": 126.3, "HSE06": 154.6}], "agreement": {"margin": 2.0, "all methods": {"on_each_member's_sign": {"agree": 3, "disagree": 0}, "on_each_pair's_order": {"agree": 3, "disagree": 0}}, "r²SCAN against r²SCAN+rVV10": {"on_each_member's_sign": {"agree": 3, "disagree": 0}, "on_each_pair's_order": {"agree": 3, "disagree": 0}, "mean_difference": 11.1, "mean_absolute_difference_as_percent_of_the_mean_size": 7.9, "mean_absolute_difference_in_changes_between_members_as_percent_of_their_mean_size": 1.3}, "PBEsol against r²SCAN+rVV10": {"on_each_member's_sign": {"agree": 3, "disagree": 0}, "on_each_pair's_order": {"agree": 3, "disagree": 0}, "mean_difference": 2.43, "mean_absolute_difference_as_percent_of_the_mean_size": 1.7, "mean_absolute_difference_in_changes_between_members_as_percent_of_their_mean_size": 8.8}, "LDA against r²SCAN+rVV10": {"on_each_member's_sign": {"agree": 3, "disagree": 0}, "on_each_pair's_order": {"agree": 3, "disagree": 0}, "mean_difference": 0.0, "mean_absolute_difference_as_percent_of_the_mean_size": 0.9, "mean_absolute_difference_in_changes_between_members_as_percent_of_their_mean_size": 10.0}, "HSE06 against r²SCAN+rVV10": {"on_each_member's_sign": {"agree": 3, "disagree": 0}, "on_each_pair's_order": {"agree": 3, "disagree": 0}, "mean_difference": 28.6, "mean_absolute_difference_as_percent_of_the_mean_size": 20.2, "mean_absolute_difference_in_changes_between_members_as_percent_of_their_mean_size": 8.2}}}, {"quantity": "the barrier on the lowest free path found, in meV per formula unit", "methods_and_checks": ["DFT, from structures that the learned potential PET-MAD proposed. Each semilocal functional has its own relaxations, and any other method is a single point on those of r²SCAN+rVV10. A barrier is its top over the starting state, so it leaves out the larger climb from any lower structure on the way. On a free path the rows of atoms needn't reverse in step, so its barrier depends on the cell's size. The main method is r²SCAN+rVV10. The other methods have only the saddle that is highest in the main one. Barriers have no measured values. The nearest checks against measurements follow, for r²SCAN+rVV10. The steepest slope of a uniform reversal's energy against its polarisation, on the route where it's least, against the coercive fields along c of (111) HfO2 films with Ce, Y or Zr: 7.7 times as large on 5 values (mark 50%). This missed our marks. Films switch by nuclei and moving walls."], "members": [{"member": "Hf0.5Zr0.5O2", "r²SCAN+rVV10": 39.6, "r²SCAN": 38.4, "PBEsol": 35.2, "LDA": 32.7, "HSE06": 33.8}, {"member": "HfO2", "r²SCAN+rVV10": 49.8, "r²SCAN": 54.5, "PBEsol": 49.1, "LDA": 47.7}, {"member": "ZrO2", "note": "Its own record lists a doubt. In r²SCAN and PBEsol no saddle was found near the free path's top, so it has no value there.", "r²SCAN+rVV10": 30.9, "LDA": 24.7, "HSE06": 26.8}]}, {"quantity": "the polarisation that reverses by the tetragonal structure, in μC/cm²", "methods_and_checks": ["DFT, from structures that the learned potential PET-MAD proposed. Each semilocal functional has its own relaxations, and any other method is a single point on those of r²SCAN+rVV10. The nearest checks against measurements follow, for r²SCAN+rVV10. The polarisation by the tetragonal route, against spontaneous ones inferred from Y-doped HfO2 films: 12% off on 3 values (mark 20%). This met our marks. That polarisation, against √3 times the remanent one of (111) HfO2 films with Ce, Y or Zr: 2.1 times as large on 5 values (mark 20%); the changes are 46% off; 2 of 2 go the right way. This missed our marks. A remanent value counts only the part of a film that is polar and switches."], "members": [{"member": "Hf0.5Zr0.5O2", "r²SCAN+rVV10": 48.5, "r²SCAN": 46.8, "PBEsol": 49.1, "LDA": 50.9}, {"member": "HfO2", "r²SCAN+rVV10": 49.4, "r²SCAN": 47.5, "PBEsol": 49.5, "LDA": 51.8}, {"member": "ZrO2", "r²SCAN+rVV10": 48.1, "r²SCAN": 46.2, "PBEsol": 48.7, "LDA": 50.3}], "agreement": {"margin": 0.3, "all methods": {"on_each_member's_sign": {"agree": 3, "disagree": 0}, "on_each_pair's_order": {"agree": 3, "disagree": 0}}, "r²SCAN against r²SCAN+rVV10": {"on_each_member's_sign": {"agree": 3, "disagree": 0}, "on_each_pair's_order": {"agree": 3, "disagree": 0}, "mean_difference": -1.83, "mean_absolute_difference_as_percent_of_the_mean_size": 3.8, "mean_absolute_difference_in_changes_between_members_as_percent_of_their_mean_size": 15.4}, "PBEsol against r²SCAN+rVV10": {"on_each_member's_sign": {"agree": 3, "disagree": 0}, "on_each_pair's_order": {"agree": 3, "disagree": 0}, "mean_difference": 0.433, "mean_absolute_difference_as_percent_of_the_mean_size": 0.9, "mean_absolute_difference_in_changes_between_members_as_percent_of_their_mean_size": 38.5}, "LDA against r²SCAN+rVV10": {"on_each_member's_sign": {"agree": 3, "disagree": 0}, "on_each_pair's_order": {"agree": 3, "disagree": 0}, "mean_difference": 2.33, "mean_absolute_difference_as_percent_of_the_mean_size": 4.8, "mean_absolute_difference_in_changes_between_members_as_percent_of_their_mean_size": 15.4}}}, {"quantity": "the polarisation that reverses across the cation planes, in μC/cm²", "methods_and_checks": ["DFT, from structures that the learned potential PET-MAD proposed. Each semilocal functional has its own relaxations, and any other method is a single point on those of r²SCAN+rVV10. The nearest checks against measurements follow, for r²SCAN+rVV10. The polarisation by the tetragonal route, against spontaneous ones inferred from Y-doped HfO2 films: 12% off on 3 values (mark 20%). This met our marks. That polarisation, against √3 times the remanent one of (111) HfO2 films with Ce, Y or Zr: 2.1 times as large on 5 values (mark 20%); the changes are 46% off; 2 of 2 go the right way. This missed our marks. A remanent value counts only the part of a film that is polar and switches."], "members": [{"member": "Hf0.5Zr0.5O2", "r²SCAN+rVV10": 66.0, "r²SCAN": 67.2, "PBEsol": 65.9, "LDA": 65.8}, {"member": "HfO2", "r²SCAN+rVV10": 66.3, "r²SCAN": 67.7, "PBEsol": 66.4, "LDA": 66.0}, {"member": "ZrO2", "r²SCAN+rVV10": 65.3, "r²SCAN": 66.7, "PBEsol": 65.4, "LDA": 65.4}], "agreement": {"margin": 0.3, "all methods": {"on_each_member's_sign": {"agree": 3, "disagree": 0}, "on_each_pair's_order": {"agree": 2, "disagree": 0, "too_close_to_tell": 1}}, "r²SCAN against r²SCAN+rVV10": {"on_each_member's_sign": {"agree": 3, "disagree": 0}, "on_each_pair's_order": {"agree": 2, "disagree": 0, "too_close_to_tell": 1}, "mean_difference": 1.33, "mean_absolute_difference_as_percent_of_the_mean_size": 2.0, "mean_absolute_difference_in_changes_between_members_as_percent_of_their_mean_size": 20.0}, "PBEsol against r²SCAN+rVV10": {"on_each_member's_sign": {"agree": 3, "disagree": 0}, "on_each_pair's_order": {"agree": 2, "disagree": 0, "too_close_to_tell": 1}, "mean_difference": 0.0333, "mean_absolute_difference_as_percent_of_the_mean_size": 0.2, "mean_absolute_difference_in_changes_between_members_as_percent_of_their_mean_size": 20.0}, "LDA against r²SCAN+rVV10": {"on_each_member's_sign": {"agree": 3, "disagree": 0}, "on_each_pair's_order": {"agree": 2, "disagree": 0, "too_close_to_tell": 1}, "mean_difference": -0.133, "mean_absolute_difference_as_percent_of_the_mean_size": 0.3, "mean_absolute_difference_in_changes_between_members_as_percent_of_their_mean_size": 40.0}}}]}